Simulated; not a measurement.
{"formula": "Fr2KCrH6", "space_group": "Fm-3m", "property": "magnetic ordering temperature, exchange couplings and magnons", "method": {"name": "r²SCAN fit to collinear orders' energies, with a classical Monte Carlo", "program": "The DFT code and UppASD 6.0.2", "known_error": "On insulators in our tests, it came within a quarter of the measured ordering temperature for 8 of 17, and was mostly too high."}, "notes": ["The couplings are from the energies of collinear orders, with the relaxed crystal held. 10 runs were made, in cells of up to 40 atoms. The k-meshes have 12 to 36 points.", "The Curie–Weiss temperature is much rougher than an ordering temperature, and can have the wrong sign where couplings compete.", "A coupling's neighbours are the number of such pairs that an atom of its first site has, on average.", "With the same couplings, quantum spins S would have mean-field and Curie–Weiss temperatures (S + 1)/S times as large as these classical ones.", "For Cr, Mn, Fe and Ni, r²SCAN's couplings are about 1.2 to 2.2 times too strong (judging by Alaei et al., arXiv:2504.15764). Classical spins order too low, which partly hides that in the temperature.", "The values leave out spin–orbit coupling.", "The remaining notes are on the crystal's structure and ground state.", "Nearly all the compounds of Fr from which the hull is built are copies of like elements' compounds, so a missing competing phase is likelier than usual.", "r²SCAN can choose the wrong magnetic order, or give one to a crystal that really has none."], "caution": "Some of these results are doubtful; see the notes after them.", "values": {"neel_temperature_K": 0.74, "mean_field_temperature_K": 1.3, "curie_weiss_temperature_K": -4.3, "model_keeps_the_order": true, "magnon_bandwidth_meV": 0.48, "mean_spins_with_what_they_induce_μB": {"Cr": 3.0}, "chief_couplings": [{"pair": "Cr–Cr", "distance_Å": 6.4, "neighbours": 12, "spins": "half opposed", "J_meV": -0.06}, {"pair": "Cr–Cr", "distance_Å": 9.05, "neighbours": 6, "spins": "opposed", "J_meV": -0.06}]}, "structure": {"cell": {"a": 9.049}, "sites": [["Fr", "8c", 0.25, 0.25, 0.25], ["K", "4a", 0, 0, 0], ["Cr", "4b", 0.5, 0.5, 0.5], ["H", "24e", 0.3045, 0, 0]], "relaxed_in": "r²SCAN", "starting_structure": "a guess, made by putting other elements into another crystal's structure, with its cell estimated from like compounds, by learned potentials and a fit to DFT's volumes"}, "ground_state": {"method": "r²SCAN", "program": "dft", "energy_above_hull_meV_per_atom": 0, "magnetic_order": "antiferromagnetic"}, "notes_on_the_results": {"notes": ["They are fitted to E = −Σ J e·e over pairs of unit vectors, so a positive J favours parallel spins. There are 2 couplings, out to 9.0 Å, which take in those of longer bonds. The fit misses the energies by 0.01 meV per spin, where those energies span 0.72 meV per spin.", "All of one atom's couplings add up to: Cr +0.34 meV. In such a sum each counts as positive where it favours this order. In the model, parallel spins lie 0.72 meV per spin above this order, with the structure held.", "In the model this order is stable against every small turn, so no spiral, canting or other order lies lower.", "The order's stiffness depends on distant couplings, which stand in for all longer ones, so the Monte Carlo's figure is rough. Couplings that oppose this order cancel 53% of those that favour it. The Monte Carlo's figure is sensitive to errors in that share.", "The magnons are from linear spin-wave theory without anisotropy, and long waves travel at 0.38 km/s in the fastest direction and 0.17 in the slowest. But the long waves depend too much on distant couplings for that to be given as a value.", "The remaining notes are on the crystal's structure and ground state.", "Without a U, the gap in r²SCAN of a compound with moments on an open d shell can be several times too narrow."]}, "run_times": {"this_property": ["r²SCAN single point, 6 runs (spin-polarised): from 13 s (20 atoms, 36 k-points) to 75 s (40 atoms, 16 k-points) on 4 vCPUs, summing to 3.5 min.", "r²SCAN single point, 4 runs (40 atoms, 12 k-points, spin-polarised): 35 to 58 s each on 16 vCPUs (Intel Xeon), summing to 2.9 min.", "UppASD, classical Heisenberg Monte Carlo temperature scan with the model's ground state and spin waves (2 spins and 18 couplings per cell, supercells of some thousands of spins): 22 s on 16 vCPUs (AMD EPYC).", "Together these used 67 vCPU-minutes."]}}